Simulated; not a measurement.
{"formula": "YbCl2", "space_group": "Pbca", "property": "relaxed structure and ground state", "method": {"name": "MS2", "program": "VASP 6.6.1", "in_general": "The crystal is relaxed with density functional theory in VASP, a plane-wave PAW code, using MS2, a meta-GGA functional, with spin. DFT starts from a learned potential's guess (PET-MAD or PET-OMat) where that lies near the starting structure, and from the starting structure too where the guess goes far. A few collinear magnetic orders are tried wherever a moment survives, and the relaxation keeps the starting symmetry unless such an order lowers it. All this is at 0 K, for perfectly ordered crystals, without zero-point energy, spin–orbit coupling, a Hubbard U or long-range dispersion forces. VASP gives the energies, forces and stresses, and our own optimiser moves the atoms and the cell, with the stress corrected for the finite cutoff. In our tests, runs on one structure settled in states up to 0.17 eV per atom apart, and volumes were up to 8% too small."}, "caution": "Some of these results are doubtful; see the notes after them.", "structure": {"cell": {"a": 6.627, "b": 12.96, "c": 6.853}, "sites": [["Yb", "8c", 0.2295, 0.1116, 0.0466], ["Cl", "8c", 0.0033, 0.0301, 0.7354], ["Cl", "8c", 0.1469, 0.7062, 0.3859]], "relaxed_in": "MS2", "starting_structure": "a calculated one from the Materials Project", "before_relaxation": {"space_group": "Pbca", "cell": {"a": 6.635, "b": 13.047, "c": 6.851}, "sites": [["Yb", "8c", 0.2323, 0.1123, 0.0446], ["Cl", "8c", 0.0001, 0.0276, 0.7378], ["Cl", "8c", 0.1372, 0.7086, 0.379]]}}, "values": {"volume_Å3_per_atom": 24.52, "density_g_per_cm3": 5.51, "formation_energy_eV_per_atom": -2.348, "band_gap_eV": 1.02, "least_direct_gap_eV": 1.02, "magnetic_order": "none"}, "notes_on_the_results": {"notes": ["Relaxed YbCl₂: space group Pbca, 24 atoms in the primitive cell, 24.52 Å³ per atom, 5.51 g/cm³", "Neighbours: Yb has 7 Cl at 2.73 to 2.86 Å. Cl1 has 4 Yb at 2.81 to 2.86 Å. Cl2 has 3 Yb (1 at 2.73, 1 at 2.75 and 1 at 2.82 Å).", "DFT ends in this structure both from the starting structure and from a learned potential's guess.", "Formation energy: −2.348 eV per atom, from fcc Yb (space group Fm-3m) and Cl₂ molecules.", "Magnetism: no moments survive from a start with parallel spins.", "Band gap (MS2): 1.02 eV, direct, at Γ. The valence bands are as high at the zone-boundary point k = (0.5, 0, 0), to within 0.01 eV. But MS2 puts ytterbium's filled 4f states too high, so the real gap may be much wider. Here k is in the reciprocal axes of the conventional cell."], "on_the_method": {"caveats": ["The valence bands are as high at the zone-boundary point k = (0.5, 0, 0), to within 0.01 eV. But MS2 puts ytterbium's filled 4f states too high, so the real gap may be much wider."]}}, "run_times": {"this_calculation": ["VASP, MS2 single point, 2 runs (24 atoms, 8 k-points, spin-polarised, light settings): 23 to 29 min each on 4 vCPUs (AMD EPYC).", "VASP, MS2 single point (24 atoms, 48 k-points): 10 min on 16 vCPUs (Intel Xeon).", "The learned potential PET-OMat, finite-difference Hessian to precondition DFT's relaxation, 3 runs (24 atoms): 11 to 15 s each on 4 vCPUs, summing to 38 s.", "VASP, MS2 relaxation, 3 runs (24 atoms): from 84 min (8 k-points, 11 steps) to 3.4 h (18 k-points, 20 steps) on 16 vCPUs (AMD EPYC), summing to 8.2 h.", "VASP, MS2 single point with band energies (24 atoms, 18 k-points, bands at 70 k-points): 33 min on 16 vCPUs (AMD EPYC).", "Together these used 146 vCPU-hours."]}}